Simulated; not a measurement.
{"formula": "BaSr7MnFe7O24", "space_group": "R3m", "property": "magnetic ground state among collinear orders", "method": {"name": "r²SCAN+U (U = 1.7 eV on Mn and 2.5 eV on Fe)", "program": "dft", "known_error": "On oxides and halides with a U in our tests, it told rightly whether a magnet has a net moment or is an antiferromagnet in 158 of 184, missed measured ordered moments by 0.3 μB on average, and gave an order to 10 of 11 that really have none. Its competing phases and elements may have used any of our builds. Put on one zero, their energies agreed within 0.13 meV per atom in nine of ten, but about one magnetic run in fifty ended in another state."}, "notes": ["The moments are spins alone, and a site's is that within a sphere whose radius is about 0.4 of its atom's shortest bond.", "A label such as Fe1 counts that element's sites, in the structure's order.", "The polarisation is averaged over about 0.1 eV.", "Moments that are too large can reverse the polarisation's sign, as they do in iron."], "caution": "Some of these results are doubtful; see the notes after them.", "values": {"magnetic_order": "ferromagnetic", "kind_of_order_is_decided_in_this_method": true, "net_moment_μB_per_formula_unit": 31.05, "magnetisation_T": 0.79, "site_moments_μB": {"Mn": 2.86, "Fe1": 3.5, "Fe2": 3.38, "Fe3": 3.59, "O2": 0.04, "O3": 0.04, "O5": 0.05, "O6": 0.05}, "spin_polarisation_at_fermi_level_percent": 54, "list_of_orders": [{"order": "parallel spins", "energy_meV_per_magnetic_atom": 0}, {"order": "Fe opposed to Mn (spins opposed in none of the Fe1–Fe2 pairs at 3.84 Å, none of the Fe2–Fe3 pairs at 3.84 Å, all of the Fe3–Mn pairs at 3.84 Å and all at 3.88 Å)", "energy_meV_per_magnetic_atom": 28}, {"order": "spins opposed in none of the Fe1–Fe2 pairs at 3.84 Å, none of the Fe2–Fe3 pairs at 3.84 Å, none of the Fe3–Mn pairs at 3.84 Å and 1/3 at 3.88 Å", "energy_meV_per_magnetic_atom": 30}, {"order": "spins opposed in all of the Fe1–Fe2 pairs at 3.84 Å, all of the Fe2–Fe3 pairs at 3.84 Å, all of the Fe3–Mn pairs at 3.84 Å and all at 3.88 Å", "energy_meV_per_magnetic_atom": 325}]}, "structure": {"cell": {"a": 10.92, "c": 13.374}, "sites": [["Ba", "3a", 0, 0, 0.0001], ["Sr", "3a", 0, 0, 0.4991], ["Sr", "9b", 0.1663, 0.8337, 0.3329], ["Sr", "9b", 0.167, 0.833, 0.8333], ["Mn", "3a", 0, 0, 0.2508], ["Fe", "3a", 0, 0, 0.7486], ["Fe", "9b", 0.1658, 0.8342, 0.5827], ["Fe", "9b", 0.1674, 0.8326, 0.0835], ["O", "9b", 0.0843, 0.9157, 0.1695], ["O", "9b", 0.0829, 0.9171, 0.6657], ["O", "9b", 0.2487, 0.7513, 0.4972], ["O", "9b", 0.2507, 0.7493, 1.0001], ["O", "18c", 0.0016, 0.2497, 0.5005], ["O", "18c", 0.0803, 0.4119, 0.6657]], "relaxed_in": "r²SCAN+U (U = 1.7 eV on Mn and 2.5 eV on Fe)", "starting_structure": "a calculated one from the Materials Project"}, "ground_state": {"method": "r²SCAN+U", "program": "dft", "energy_above_hull_meV_per_atom": 16}, "notes_on_the_results": {"notes": ["By their coarse meshes of k-points, the list's energies can be several meV off.", "The pairs that O bridges at over 140° are Fe–O–Fe at 3.84 Å (180°) and 3.88 Å (178°); and Fe–O–Mn at 3.84 Å (180°) and 3.88 Å (178°).", "This is the lowest state found from 21 collinear starts. The list's distances and energies, per Mn or Fe atom, are from rougher runs with fewer k-points, on the structure relaxed from parallel spins. With the two compared states relaxed and with the full k-points, the best other state lies 25 meV per Mn or Fe atom higher. The list leaves out further states, from +34 up.", "The electrons with a U may settle in several states, and this is the lowest that a search found in this cell.", "The minority spin has a gap of 1.02 eV, with the Fermi level within 0.05 eV of its lower edge.", "The crystal comes out as a metal with its U, which suits insulators: a U favours moments, and an order of charges or orbitals that would open a gap can be missed."]}}